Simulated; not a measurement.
{"formula": "Ba3FeRu2O9", "space_group": "P6_3mc", "property": "altermagnetism and spin splitting", "method": {"name": "r²SCAN+U (U = 2.5 eV on Fe)", "program": "dft", "known_error": "Its classing of a given order agreed with a second analysis for all 137 antiferromagnets in our tests, and r²SCAN overstated the largest splitting by 40% in the one metal that we set against photoemission (Yang et al., arXiv:2405.12575)."}, "notes": ["The remaining notes are on the crystal's structure and ground state.", "r²SCAN+U can choose the wrong magnetic order, or give one to a crystal that really has none."], "caution": "The crystal's structure or ground state is in some doubt; see the notes after the results.", "values": {"is_altermagnet": true, "largest_spin_moment_within_a_sphere_μB": 3.84, "wave_type": "g", "mean_splitting_in_the_top_1_eV_of_filled_states_eV": 0.001, "mean_splitting_in_the_bottom_1_eV_of_empty_states_eV": 0.002, "largest_splitting_in_those_filled_states_eV": 0.013, "largest_spin_polarisation_of_a_current_percent": 0, "is_clearly_below_other_sorts_of_order": true, "best_other_order_less_best_altermagnet_meV_per_magnetic_atom": 12}, "structure": {"cell": {"a": 5.739, "c": 14.088}, "sites": [["Ba", "2a", 0, 0, 0], ["Ba", "2b", "1/3", "2/3", 0.1563], ["Ba", "2b", "1/3", "2/3", 0.8423], ["Fe", "2b", "1/3", "2/3", 0.5989], ["Ru", "2a", 0, 0, 0.2486], ["Ru", "2b", "1/3", "2/3", 0.4089], ["O", "6c", 0.163, 0.837, 0.6692], ["O", "6c", 0.1659, 0.8341, 0.329], ["O", "6c", 0.4849, 0.5151, 0.4957]], "relaxed_in": "r²SCAN+U (U = 2.5 eV on Fe)", "starting_structure": "a calculated one from the Alexandria database"}, "ground_state": {"method": "r²SCAN+U", "program": "dft", "energy_above_hull_meV_per_atom": 7, "magnetic_order": "antiferromagnetic"}, "notes_on_the_results": {"notes": ["In the calculated order, spins are opposed in all of the Fe–Ru2 pairs at 2.68 Å. An element's sites are numbered as they come in the structure. The real crystal's pattern can be another.", "It is an altermagnet, of g-wave type. No translation or inversion takes one spin's atoms to the other's, but a sixfold screw rotation does. So the two spins' bands are split, with a sign that changes across four surfaces through Γ. Of the orders that were searched, the best that isn't an altermagnet lies 12 meV per Fe or Ru atom higher. An order that alternates from cell to cell is no altermagnet. For each of the 3 distinct ways to double the cell, the one that is most like this order was also run, with no atom moved from this order's own relaxed structure. The lowest of those, which alternates across the (001) planes, lies 18 meV per Fe or Ru atom higher. The energy that is given for the best other order counts the lowest of the doubled cells too.", "The splittings leave out spin–orbit coupling, and are between each band and the same band of the other spin at its k-point. A mean splitting is over a mesh of 251 k-points that is skewed to keep off the planes where symmetry allows no splitting. The largest splitting found in the top 1 eV of the filled states is 0.013 eV, between −0.98 and −0.96 eV from the Fermi level, at a point near k = (0.47, 0.01, 0.15). Bands are paired in order of energy, which understates a splitting where they cross. By its symmetry, a current is unpolarised in every direction. Here k is in the reciprocal axes of the conventional cell.", "The remaining notes are on the crystal's structure and ground state.", "The crystal lies 7 meV per atom above another structure of this formula, one from the Materials Project in space group P6_3/mmc.", "The Ru ions lie on a symmetry axis and, by a rough count from the net moment, may have their d level partly filled, and no run started from a Jahn–Teller distortion that alternates from ion to ion. So r²SCAN+U could have missed a gap that needs such a distortion, or an order of the orbitals or charges.", "The crystal comes out as a metal with its U, which suits insulators: a U favours moments, and an order of charges or orbitals that would open a gap can be missed.", "The ground state leaves out spin–orbit coupling, which is strong on Ru, and can change or remove the moments, and with them the order and any gap."]}, "run_times": {"this_property": ["r²SCAN+U single point with band energies (30 atoms, 324 k-points, bands at 125 k-points, spin-polarised): 2.6 min on 16 vCPUs (AMD EPYC).", "r²SCAN+U single point, 4 runs (spin-polarised): from 49 s (30 atoms, 192 k-points) to 3.5 min (60 atoms, 96 k-points) on 16 vCPUs, summing to 7.8 min.", "Together these used 2.8 vCPU-hours."]}}